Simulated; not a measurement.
{"formula": "Ag2Ni2SbO6", "space_group": "C2/m", "property": "band gap", "method": {"name": "HSE06, without phonons or spin–orbit coupling", "program": "The DFT code, with its own PAW data", "known_error": "In our tests on 44 magnetic insulators of 3d metals, HSE06 missed the measured gap, mostly an edge of absorption, by 0.7 eV on average, and was usually too wide."}, "notes": ["HSE06 can hold up moments and open a false gap in a compound that is really a metal, as many with one d electron or a mixed valence are.", "HSE06 with spin–orbit coupling isn't set up here for magnets.", "Spin–orbit coupling, which is left out, may change this gap.", "The remaining notes are on the crystal's structure and ground state.", "r²SCAN+U can choose the wrong magnetic order, or give one to a crystal that really has none."], "caution": "The crystal's structure or ground state is in some doubt; see the notes after the results.", "values": {"band_gap_eV": 0.54, "gap_type": null, "least_direct_gap_eV": null, "band_gap_with_spin_orbit_eV": null, "sizes_of_the_largest_moments_within_atomic_spheres_μB": {"Ni": 1.72}}, "structure": {"cell": {"a": 5.249, "b": 9.02, "c": 6.476, "beta": 106.15}, "sites": [["Ag", "4g", 0, 0.1641, 0], ["Ni", "4h", 0, 0.3365, 0.5], ["Sb", "2c", 0, 0, 0.5], ["O", "4i", 0.379, 0, 0.6597], ["O", "8j", 0.0992, 0.1668, 0.3316]], "relaxed_in": "r²SCAN+U (U = 2.4 eV on Ni)", "starting_structure": "a calculated one from the Alexandria database"}, "ground_state": {"method": "r²SCAN+U", "program": "dft", "energy_above_hull_meV_per_atom": 57, "band_gap_eV": 0.0, "band_gap_with_spin_orbit_eV": 0.0, "magnetic_order": "antiferromagnetic"}, "notes_on_the_results": {"notes": ["The band edges were sought over the whole zone, but the least direct gap wasn't.", "HSE06's state is the lowest that the DFT code found in a search among other orbitals, spin states and valences, in the ground state's cell and magnetic order.", "It lies 5.6 meV per atom below the state that HSE06 reaches without a search, which has no gap.", "Atoms of Ni whose moments are alike in size in r²SCAN+U, at about 1.53 μB, have from 1.27 to 1.72 μB in it.", "Its electrons have less symmetry than the structure, which wasn't relaxed in that state.", "A distortion would probably widen the gap.", "The search can miss a lower state, and doesn't try orders of the charges or orbitals that need a larger cell.", "The gap is from a k-mesh of 48 points, and changes by under 1% on one of 144.", "The structure was relaxed as a metal's, since r²SCAN+U leaves it no gap.", "The remaining notes are on the crystal's structure and ground state.", "The crystal comes out as a metal with its U, which suits insulators: a U favours moments, and an order of charges or orbitals that would open a gap can be missed."]}, "run_times": {"this_property": ["HSE06 single point (22 atoms, 48 k-points, spin-polarised): 63 s on 16 vCPUs (Intel Xeon).", "HSE06 search for a lower state of the electrons (22 atoms, 48 k-points, spin-polarised): 17 min on 16 vCPUs (Intel Xeon).", "HSE06 single point with a search for the band edges (22 atoms, 48 k-points, spin-polarised): 69 s on 16 vCPUs (Intel Xeon).", "HSE06 single point with a search for the band edges, on a denser k-mesh (22 atoms, 144 k-points, spin-polarised): 4.9 min on 16 vCPUs (Intel Xeon).", "Together these used 6.3 vCPU-hours."]}}